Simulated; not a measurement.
{"property": "capture of carriers at a defect's level", "host": "4H-SiC", "formula": "SiC", "space_group": "P6_3mc", "defect": "S on a site of C next to S on a site of C", "symbol": "S_C–S_C", "level": "(+1/0)", "lies_on": "the hexagonal site of C and the quasi-cubic site of C", "series": ["Capture at the levels of S_C–S_C in 4H-SiC", "Capture at the (+1/0) level of S_C in 4H-SiC, alone and with a neighbouring defect"], "method": "Every value is calculated by DFT, and not measured, in our plane-wave PAW DFT code. Each is under its method's name: the screened hybrid HSE06; DD-r²SCAN, which is r²SCAN with a share of 1/ε∞ = 0.151 of unscreened exact exchange; the middle-range hybrid HISS; or plain r²SCAN, whose gap is too narrow. The cell has 160 sites, on r²SCAN's lattice, with a shifted 2×2×2 k-mesh and smooth cutoffs centred on 390 eV (HSE06, DD-r²SCAN, HISS and r²SCAN). Each charge's start came from a search of many sites, shapes and spins in r²SCAN and HSE06, on an earlier build. HSE06 relaxed those starts. To find two states that a downhill path joins, one charge's structure is then given the other charge and relaxed. Each method relaxed both states at those spins, and followed each along the line through the minima, with closed shells kept unpolarised. Lower electronic states were searched for at both minima's structures, and not at the other points. The points take a looser SCF tolerance than the default, which moved a test's energy by under 0.2 meV. Where the carrier leaves its orbital on the defect, the difference of the two curves is extended as a straight line. Levels have Kumagai and Oba's correction (Phys. Rev. B 89, 195205), and count from that method's own band edges. The ions beyond the cell are added, as a second vibration that a point charge displaces, to the relaxation energies, Huang–Rhys factors, light, barriers and cross-sections. Cross-sections follow Alkauskas, Yan and Van de Walle (Phys. Rev. B 90, 075202), on each method's anharmonic curves. All take HSE06's electron–phonon coupling with the bands within 26 meV of the edge, uncorrected for the cell's charge, and a point charge's Sommerfeld factor at HSE06's harmonic mean mass. That analysis is by our own code. There is no spin–orbit coupling, dispersion term, vibrational entropy or narrowing of the gap by vibrations.", "lab_check": {"result": "This kind missed most of the marks that were set before it was compared with measurements. Only its levels passed. The figures are HSE06's, mostly for Si, Ge and GaN, and no gate oxide or silicon nitride was checked.", "levels": "Passed in HSE06 and DD-r²SCAN, and missed in the other two. 55 of 57 were found, and missed by 0.13 eV on average (10% of the gap), and by up to 0.67. DD-r²SCAN's missed by 0.13, HISS's by 0.18 and r²SCAN's by 0.28. Differences within a host missed by 0.14 eV, which is 90% of their mean size, though those over 0.2 eV had the right sign in 93% of pairs. The only three in oxides (Ga₂O₃ and ZnO) were all about 0.4 eV too shallow (34 to 71% of their depth). HSE06's gaps of GaN and AlN are 8% too narrow, and the other hybrids' 5 to 16% too wide. Oxides' gaps may be further off.", "relaxation_energies": "Missed. 20 were too large by 0.17 eV on average (53% of the measured mean), as an offset and not a factor, and the other hybrids' were larger still. In GaN about 0.07 eV of that comes from how the measured ones are defined. Changes within a host were good to 28%, and those over 0.1 eV had the right sign in 96% of pairs. Ten phonon energies were 37% too low, largely as they leave out the ions beyond the cell.", "light": "Missed. All 16 energies were too low, by 0.45 eV on average (17%; DD-r²SCAN's missed by 12% and HISS's by 11%) and by up to 1.3 in ZnO, though changes over 0.2 eV within a host all had the right sign. Ten widths in GaN were within 11% on average, but their order was unreliable.", "cross_sections": "Missed badly. 30 of 44 got a value. The 16 that release under three times their relaxation energy were off by a median factor of 10, and by up to 10⁵. The other 14 were off by a median factor of about 6,000, and by up to 10¹⁰ or more, nearly all too low, as were all 7 at attractive centres.", "barriers": "Missed. The cross-sections' own had a value for only 11, which missed by 0.02 eV on average, or as much as their size. Of the 16 classical barriers on the curves, 8 were under 0.1 eV, and the rest were 0.12 to 2.3 eV. So a high barrier or a small cross-section here doesn't show that the real capture is slow."}, "known_error": "A random sample, of 69 levels of 25 defects, was repeated in HSE06 in a cell about twice as large, at one k-point. In gaps over 2 eV the levels moved by 0.3% of the gap on average, the relaxation energies by 1.5% of their mean and the barriers by 5% of theirs. In narrower gaps those were 1.3%, 7% and 27%, the last mostly in a few cases. Cross-sections typically moved under twofold, but at worst by over 10⁵ (in Ge). By the later, fuller set of those repeats, about one in nine distances between the minima, and one in seven Huang–Rhys factors, moved by 10% or more. Searching 26 crossings in all coordinates changed their barriers by about 20% of their mean, and lowered 5 by over 0.1 eV. In a small cell, VASP's HSE06 repeated 172 sums of the two relaxation energies to 0.3% of their mean in the wider gaps, and to 0.5% in the narrower. In one more it ended in another electronic state, and was 55% higher. A barrier that rests on an extended curve is rough. Searching 61 defects again, with three times the random moves, found a lower state at 7 of their 183 stable charges (4%).", "definitions": "Q is the mass-weighted distance along the straight line from the higher charge's minimum (x = 0) to the lower's (x = 1). A charge's relaxation energy is its energy at the other's structure above its own minimum. Its phonon energy is from the cell's curvature along Q about that minimum, and its Huang–Rhys factor counts the phonons in its relaxation. A barrier on the curves is the least classical energy at which the two states meet, with the carrier at its band's edge. Tunnelling or a crossing off the line can make a real activation energy far lower, and a repulsive centre's field adds to it. Marcus's is (released − λ)²/4λ, for the mean relaxation energy λ, where the two are within twofold. A capture is inverted if it releases more than the final charge's relaxation energy. Light's energies are vertical ones, between the level and that band's edge. They're given where they lie in the gap and both charges keep the carrier on the defect, and don't show that it glows. A width is at half height, for a Gaussian. It takes one vibration along the line for all those in the cell, and so is narrower than they would give wherever soft and stiff ones both take part. A cross-section is for direct capture by many phonons alone, into one final structure, and is the coefficient over √(3kT/m), with the density-of-states mass. It leaves out capture through excited or hydrogen-like states, other vibrations, Auger capture and light, so a real one can be far larger. The carrier is taken to be in its band, though many oxides trap holes by themselves. A host's atom between the sites, with an empty site beside it, has sometimes just swung aside by about 1 Å, with its bonds whole. A small v is a vacancy.", "band_gap_eV": {"HSE06": 3.14, "DD-r²SCAN": 3.5, "HISS": 3.68, "r²SCAN": 2.61}, "level_above_valence_band_eV": {"HSE06": 2.73, "DD-r²SCAN": 2.91, "HISS": 3.14, "r²SCAN": 2.31}, "distance_between_the_minima_u½Å": {"HSE06": 1.2, "DD-r²SCAN": 1.16, "HISS": 1.22, "r²SCAN": 1.13}, "longest_move_of_an_atom_Å": {"HSE06": 0.18, "DD-r²SCAN": 0.17, "HISS": 0.18, "r²SCAN": 0.17}, "part_of_each_relaxation_energy_from_ions_beyond_the_cell_eV": 0.09, "states": [{"charge": 1, "net_spin_μB": 1, "structure_in_HSE06": "One S lies on a 4-fold site of C, with 4 Si at 2.17 to 2.55 Å. One S lies on a 4-fold site of C, with 4 Si at 2.12 to 2.30 Å. Those two atoms are 3.03 Å apart. Of the host's other atoms, these have drawn together: Si–Si from 3.08 to 2.42 Å and Si–Si from 3.08 to 2.44 Å.", "relaxation_energy_eV": {"HSE06": 0.53, "DD-r²SCAN": 0.59, "HISS": 0.66, "r²SCAN": 0.47}, "phonon_energy_meV": {"HSE06": 46, "DD-r²SCAN": 52, "HISS": 53, "r²SCAN": 47}, "Huang_Rhys_factor": {"HSE06": 10.0, "DD-r²SCAN": 10.0, "HISS": 12.0, "r²SCAN": 9.0}}, {"charge": 0, "net_spin_μB": 0, "structure_in_HSE06": "One S lies on a 4-fold site of C, with 4 Si at 2.17 to 2.56 Å. One S lies on a 4-fold site of C, with 4 Si at 2.12 to 2.44 Å. Those two atoms are 3.02 Å apart. Of the host's other atoms, these have drawn together: Si–Si from 3.08 to 2.53 Å, Si–Si from 3.08 to 2.51 Å, Si–Si from 3.08 to 2.53 Å, Si–Si from 3.08 to 2.42 Å and Si–Si from 3.08 to 2.43 Å.", "relaxation_energy_eV": {"HSE06": 0.34, "DD-r²SCAN": 0.4, "HISS": 0.45, "r²SCAN": 0.3}, "phonon_energy_meV": {"HSE06": 48, "DD-r²SCAN": 52, "HISS": 55, "r²SCAN": 45}, "Huang_Rhys_factor": {"HSE06": 6.0, "DD-r²SCAN": 6.6, "HISS": 7.2, "r²SCAN": 5.3}}], "electron_capture": {"reaction": "S_C–S_C(+1) + e⁻ → S_C–S_C(0)", "centre": "attractive", "energy_released_eV": {"HSE06": 0.42, "DD-r²SCAN": 0.59, "HISS": 0.54, "r²SCAN": 0.3}, "barrier_rests_on_an_extended_curve_in": "HSE06, DD-r²SCAN and HISS", "barrier_on_the_curves_eV": {"HSE06": 0.01, "DD-r²SCAN": 0.04, "HISS": 0.01, "r²SCAN": 0.0}, "Marcus's_barrier_eV": {"HSE06": 0.0, "DD-r²SCAN": 0.01, "HISS": 0.0, "r²SCAN": 0.01}, "emitted_light_eV": {"HSE06": 0.07, "DD-r²SCAN": 0.2, "HISS": 0.09}, "absorbed_light_that_frees_the_carrier_eV": {"HSE06": 0.95, "DD-r²SCAN": 1.18, "HISS": 1.2, "r²SCAN": 0.77}, "doubts_on_the_cross_section": "A value over 1.2e-13 cm² passes what s-wave scattering allows at 300 K, so it only shows that the capture is very fast.", "direct_multiphonon_cross_section_at_300_K_cm²": {"HSE06": 8.3e-13, "DD-r²SCAN": 4e-13, "HISS": 7.4e-13, "r²SCAN": 8.8e-13}, "its_range_among_the_hybrids_in_decades": 0.3, "in_HSE06": {"coupling_eV_per_u½Å": 0.17, "coupling_taken_at": "S_C–S_C(0)", "Sommerfeld_factor_at_300_K": 9.5, "coefficient_at_300_K_cm³_per_s": 1.6e-05, "cross_section_cm²": {"150 K": 1.6e-12, "450 K": 5.6e-13}, "its_activation_energy_near_300_K_eV": -0.02}}, "hole_capture": {"reaction": "S_C–S_C(0) + h⁺ → S_C–S_C(+1)", "centre": "neutral", "energy_released_eV": {"HSE06": 2.73, "DD-r²SCAN": 2.91, "HISS": 3.14, "r²SCAN": 2.31}, "barrier_rests_on_an_extended_curve_in": "HSE06, DD-r²SCAN, HISS and r²SCAN", "barrier_on_the_curves_eV": {"HSE06": "over 2.5", "DD-r²SCAN": "over 2.5", "HISS": "over 2.5"}, "Marcus's_barrier_eV": {"HSE06": "over 2.5", "DD-r²SCAN": "over 2.5", "HISS": "over 2.5", "r²SCAN": 2.41}, "emitted_light_eV": {"HSE06": 2.19, "DD-r²SCAN": 2.32, "HISS": 2.48, "r²SCAN": 1.84}, "its_width_at_0_K_eV": {"HSE06": 0.45, "DD-r²SCAN": 0.48, "HISS": 0.51, "r²SCAN": 0.43}, "absorbed_light_that_frees_the_carrier_eV": {"HSE06": 3.07, "DD-r²SCAN": 3.31, "HISS": 3.59}, "doubts_on_the_cross_section": "In HSE06 the capture releases over three times its relaxation energy, where one vibration gives far too little, and other routes usually take over. The coupling along the line is very weak, as it is where symmetry forbids it, so other vibrations, or a band just past the edge, may carry the capture.", "direct_multiphonon_cross_section_at_300_K_cm²": {"HSE06": "under 1e-24", "DD-r²SCAN": "under 1e-24", "HISS": "under 1e-24", "r²SCAN": "under 1e-24"}, "in_HSE06": {"coupling_eV_per_u½Å": 0.0016, "coupling_taken_at": "S_C–S_C(+1)", "Sommerfeld_factor_at_300_K": 1.0}}, "agreement_between_methods": {"the_level_lies": {"in the gap's upper half": "HSE06, DD-r²SCAN, HISS and r²SCAN"}, "the_lower_barrier_on_the_curves_is": {"the electron's": "HSE06, DD-r²SCAN, HISS and r²SCAN"}, "the_electron's_capture_is": {"inverted": "HSE06, DD-r²SCAN and HISS", "not inverted": "r²SCAN"}, "the_hole's_capture_is": {"inverted": "HSE06, DD-r²SCAN, HISS and r²SCAN"}, "range_of_λ_among_the_hybrids_as_percent_of_its_mean": 23}, "atoms_in_HSE06": {"orbital_that_takes_the_carrier": "By Löwdin's projections at x = 0.5 and one k-point, which can make like atoms differ, it has 24% on Si7 (mostly p), and 21% on the half of the atoms that is furthest from the defect.", "bonds_and_near_distances_that_change_most_Å_from_+1_to_0": ["Si7–Si10 2.700 → 2.509", "Si7–Si9 2.717 → 2.533", "Si7–Si8 2.708 → 2.526", "Si7–S2 2.295 → 2.444", "C1–Si9 1.889 → 1.932", "Si10–C2 1.894 → 1.936"], "columns": "atom | place at x = 0, in Å from the defect's middle | move to x = 1, in Å | moments at x = 0 and 1, in μB | Bader charges likewise", "nearest_atoms": ["S1 | 0.00 -0.81 -1.28 | 0.00 0.00 0.00 | 0.00 0.00 | -1.56 -1.56", "S2 | 0.00 0.81 1.28 | 0.00 -0.03 0.01 | 0.02 0.00 | -1.67 -1.61", "Si1 | 0.00 1.66 -0.66 | 0.00 0.01 0.03 | 0.00 0.00 | 1.97 1.94", "Si2 | -1.74 -1.90 -0.59 | 0.00 0.00 0.00 | 0.01 0.00 | 2.85 2.85", "Si3 | 1.74 -1.89 -0.58 | 0.00 0.00 0.00 | 0.01 0.00 | 2.85 2.85", "Si4 | 0.00 -0.89 -3.45 | 0.00 0.00 0.01 | 0.00 0.00 | 2.86 2.86", "Si5 | -1.75 1.90 1.96 | 0.02 0.00 -0.01 | 0.01 0.00 | 2.84 2.83", "Si6 | 1.76 1.91 1.96 | -0.02 0.00 -0.01 | 0.01 0.00 | 2.84 2.83", "Si7 | 0.00 -1.36 2.04 | 0.00 -0.17 0.06 | 0.20 0.00 | 2.52 2.02", "Si8 | 1.53 -3.58 1.90 | -0.05 0.03 0.02 | 0.06 0.00 | 2.85 2.83", "Si9 | -1.53 -3.59 1.90 | 0.05 0.03 0.02 | 0.06 0.00 | 2.85 2.83", "Si10 | 0.00 -2.69 4.39 | 0.00 0.00 -0.06 | 0.06 0.00 | 2.84 2.81", "C1 | -3.08 -4.46 1.24 | 0.01 0.01 0.01 | 0.01 0.00 | -2.86 -2.85", "C2 | 0.01 -2.67 6.28 | 0.00 0.00 -0.02 | 0.01 0.00 | -2.86 -2.86"]}, "curves_in_HSE06": {"columns": "x | Q in u½Å | the cell's energy in eV above its own minimum, of S_C–S_C(+1) | of S_C–S_C(0). Brackets mark a point that the curve leaves out, as one charge's electrons are changing their state there or before it, and a dash one that wasn't obtained.", "points": ["-2.68 | -3.22 | 2.619 | –", "-2.24 | -2.69 | 1.598 | –", "-1.51 | -1.82 | 0.566 | (0.974)", "-0.59 | -0.71 | 0.103 | (0.492)", "0.00 | 0.00 | 0.000 | 0.253", "0.25 | 0.30 | 0.024 | 0.161", "0.50 | 0.60 | 0.102 | 0.080", "0.75 | 0.90 | 0.241 | 0.022", "1.00 | 1.20 | 0.442 | 0.000", "1.64 | 1.97 | (0.827) | 0.205", "2.06 | 2.48 | – | 0.636", "2.51 | 3.02 | – | 1.428", "2.95 | 3.56 | – | 2.627"]}, "host_crystal": {"primitive_cell_Å": ["3.0779 0.0000 0.0000", "-1.5390 2.6655 0.0000", "0.0000 0.0000 10.0772"], "supercell_matrix": [[0, 4, 0], [2, -1, -1], [-5, -2, 0]], "nearest_image_Å": 12.3, "means_over_directions_in_r²SCAN": {"optical_permittivity": 6.64, "static_permittivity": 10.0, "mean_longitudinal_optical_phonon_meV": 121}, "masses_of_one_band_and_valley_in_HSE06": {"electron": {"density_of_states": 0.35, "harmonic_mean": 0.34}, "hole": {"density_of_states": 1.6, "harmonic_mean": 0.68}}}, "run_times": ["HSE06 relaxation and search for lower electronic states in our DFT code, 3 runs (160 atoms): 23 to 32 s each on one H100.", "HSE06 in our DFT code: both charges' relaxations, the points of both curves, and the searches for lower electronic states (160 atoms): 168 s on one H100.", "HSE06 relaxation of the perfect supercell, and band edges in the primitive cell, in our DFT code (160 atoms): 12 s on one H200.", "HSE06 electron–phonon couplings with the band edges in our DFT code (160 atoms): 109 s on one H100.", "DD-r²SCAN in our DFT code: both charges' relaxations, the points of both curves, and the searches for lower electronic states (160 atoms): 220 s on one H100.", "DD-r²SCAN relaxation of the perfect supercell, and band edges in the primitive cell, in our DFT code (160 atoms): 15 s on one H100.", "HISS in our DFT code: both charges' relaxations, the points of both curves, and the searches for lower electronic states (160 atoms): 214 s on one H100.", "HISS relaxation of the perfect supercell, and band edges in the primitive cell, in our DFT code (160 atoms): 33 s on one H200.", "r²SCAN in our DFT code: both charges' relaxations, the points of both curves, and the searches for lower electronic states (160 atoms): 924 s on 32 vCPUs (AMD EPYC 9755).", "r²SCAN relaxation of the perfect supercell, and band edges in the primitive cell, in our DFT code (160 atoms): 17 s on 32 vCPUs (AMD EPYC)."]}